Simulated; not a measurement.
{"formula": "Bi4O7", "space_group": "P-1", "property": "Seebeck coefficient against doping and temperature", "of": {"carriers": "holes"}, "method": {"name": "Boltzmann equation at a constant relaxation time, on r²SCAN's bands with spin–orbit coupling", "program": "The DFT code and BoltzTraP2 26.3.1"}, "notes": ["BoltzTraP2 interpolated the bands from 287 k-points that symmetry leaves distinct, and misses further points near the edges by about 1 meV.", "Each mass is that of one parabolic band with as many holes and the same conductivity or Seebeck coefficient.", "The values without an axis are for grains of all orientations side by side. In so low a symmetry the axes are the conductivity's principal ones, which are found anew at each doping and temperature.", "While one sign of carrier conducts, the coefficient depends on how the relaxation time changes with energy, and not on its length. The second set of values has scattering in proportion to the density of states, which in doped crystals missed measurements by more, nearly always falling short, and sometimes had the wrong sign.", "The highest power factor is sought among the dopings of 10¹⁷ to 10²¹ per cm³ that give the coefficient the carriers' own sign, and leave the Fermi level within 0.5 eV of the gap.", "Doping only moves the Fermi level in the static crystal's bands, which is crude at 10²¹ per cm³. Phonon drag and polarons are left out, and whether the crystal can be so doped or so heated isn't calculated.", "The remaining notes are on the crystal's structure and ground state.", "The gap in r²SCAN is typically 20 to 30% too narrow, by our tests."], "caution": "Some of these results are doubtful; see the notes after them.", "structure": {"cell": {"a": 6.768, "b": 7.008, "c": 7.817, "alpha": 72.69, "beta": 88.8, "gamma": 76.67}, "sites": [["Bi", "1a", 0, 0, 0], ["Bi", "1b", 0, 0, 0.5], ["Bi", "2i", 0.2631, 0.4889, 0.3807], ["Bi", "2i", 0.2739, 0.5193, 0.875], ["Bi", "2i", 0.4837, 0.0065, 0.7586], ["O", "2i", 0.1113, 0.9113, 0.7733], ["O", "2i", 0.1017, 0.6817, 0.535], ["O", "2i", 0.1063, 0.6836, 0.1304], ["O", "2i", 0.2861, 0.0463, 0.4372], ["O", "2i", 0.2844, 0.068, 0.0234], ["O", "2i", 0.4758, 0.3759, 0.6907], ["O", "2i", 0.4739, 0.3387, 0.132]], "relaxed_in": "r²SCAN", "starting_structure": "a measured one from the Crystallography Open Database"}, "values": {"net_doping_per_cm3": [1e+18, 1e+19, 1e+20, 1e+21], "seebeck_coefficient_microvolt_per_K": {"300 K": [709, 510, 313, 118], "600 K": [759, 560, 362, 162], "900 K": [764, 587, 388, 188]}, "seebeck_coefficient_with_scattering_by_density_of_states_microvolt_per_K": {"300 K": [654, 455, 261, 89], "600 K": [746, 547, 350, 162], "900 K": [665, 593, 396, 203]}, "seebeck_coefficient_by_axis_microvolt_per_K": {"best conducting": {"300 K": [707, 509, 311, 116], "600 K": [760, 561, 363, 164], "900 K": [778, 589, 390, 191]}, "second": {"300 K": [693, 495, 298, 108], "600 K": [748, 549, 351, 151], "900 K": [748, 578, 380, 180]}, "third": {"300 K": [740, 541, 342, 138], "600 K": [770, 572, 372, 168], "900 K": [742, 591, 393, 191]}}, "conductivity_over_relaxation_time_1e18_per_ohm_m_s": {"300 K": [0.0086, 0.086, 0.85, 6.9], "600 K": [0.0054, 0.053, 0.53, 4.6], "900 K": [0.004, 0.04, 0.39, 3.5]}, "conductivity_over_relaxation_time_by_axis_1e18_per_ohm_m_s": {"best conducting": {"300 K": [0.015, 0.15, 1.4, 12], "600 K": [0.0091, 0.091, 0.89, 7.7], "900 K": [0.0069, 0.068, 0.67, 6.1]}, "second": {"300 K": [0.007, 0.07, 0.68, 5.1], "600 K": [0.0039, 0.039, 0.39, 3.2], "900 K": [0.0028, 0.028, 0.28, 2.4]}, "third": {"300 K": [0.0042, 0.042, 0.42, 3.9], "600 K": [0.003, 0.03, 0.3, 2.7], "900 K": [0.0024, 0.023, 0.23, 2.1]}}, "undoped_seebeck_coefficient_microvolt_per_K": {"900 K": -494}, "undoped_seebeck_coefficient_with_scattering_by_density_of_states_microvolt_per_K": {"900 K": -786}, "undoped_seebeck_coefficient_by_axis_microvolt_per_K": {"best conducting": {"900 K": -657}, "second": {"900 K": -305}, "third": {"900 K": -395}}, "undoped_conductivity_over_relaxation_time_1e18_per_ohm_m_s": {"900 K": 0.001}, "undoped_conductivity_over_relaxation_time_by_axis_1e18_per_ohm_m_s": {"best conducting": {"900 K": 0.0015}, "second": {"900 K": 0.00088}, "third": {"900 K": 0.00073}}, "undoped_carriers_of_each_sign_per_cm3": {"900 K": 5.6e+16}, "fermi_level_below_the_valence_band_top_eV": {"300 K": [-0.16, -0.1, -0.04, 0.04], "600 K": [-0.37, -0.25, -0.13, 0.0], "900 K": [-0.6, -0.42, -0.24, -0.05]}, "conductivity_mass_in_electron_masses": {"300 K": [3.3, 3.3, 3.3, 4.1], "600 K": [5.3, 5.3, 5.4, 6.2], "900 K": [7.1, 7.1, 7.2, 8.0]}, "seebeck_mass_in_electron_masses": {"300 K": [5.3, 5.3, 5.2, 4.4], "600 K": [3.9, 3.9, 3.9, 3.4], "900 K": [3.2, 3.2, 3.2, 2.9]}, "highest_power_factor_over_relaxation_time_1e10_W_per_m_K2_s": {"300 K": 12, "600 K": 12, "900 K": 13}, "doping_at_that_power_factor_per_cm3": {"300 K": 4e+20, "600 K": 7e+20, "900 K": 9e+20}, "seebeck_coefficient_at_that_power_factor_microvolt_per_K": {"300 K": 186, "600 K": 195, "900 K": 195}, "gap_of_these_bands_eV": 1.49}, "ground_state": {"method": "r²SCAN", "program": "dft", "energy_above_hull_meV_per_atom": 0, "magnetic_order": "none"}, "notes_on_the_results": {"notes": ["The undoped crystal's own electrons and holes change the coefficient by 10 μV/K or more up to 10¹⁸ per cm³ at 900 K, and the second set's often at heavier doping and lower temperature too. Those values hang on the gap, and on giving electrons and holes the same relaxation time. r²SCAN usually makes a gap too narrow. HSE06 gives these bands a gap of 2.14 eV.", "The bands have a gap of 1.49 eV, against a gap of 1.53 eV without spin–orbit coupling.", "Within 0.3 eV of their top, the valence bands have maxima at a point near k = (−0.2, 0.25, 0.02) (2 valleys) and at a point near k = (0, 0.33, 0.17) (2 valleys, 0.12 eV lower). Here k is in the reciprocal axes of the conventional cell. Valleys with a barrier of under 15 meV between them count as one.", "The undoped values hang on the gap, and the coefficient above all on the assumption that electrons and holes have the same relaxation time. At 900 K they hold only for a perfect crystal, since a real one's defects can outnumber so few carriers. At 900 K the coefficient can be tens of μV/K off, since the sums count no state over 18 kT from the Fermi level. At 300 and 600 K the gap is too wide for the sums to give them."], "on_the_method": {"known_error": "In our only tests with gaps over 1 eV in r²SCAN, on three oxides and TiCoSb, whose gaps reach 2.2 eV, it fell short of all 14 measured coefficients, typically by a third."}}, "run_times": {"this_property": ["r²SCAN+SOC single point with band energies, 3 runs (22 atoms, 36 k-points): from 48 s (bands at 61 k-points) to 94 s (bands at 133 k-points) on 16 vCPUs (AMD EPYC), summing to 3.8 min.", "BoltzTraP2, band interpolation and Boltzmann transport (22 atoms, 10 bands, 287 irreducible k-points): 4 s on 4 vCPUs (AMD EPYC).", "BoltzTraP2, band interpolation and search for valleys (22 atoms, 10 bands, 287 irreducible k-points): 3 s on 4 vCPUs (AMD EPYC).", "Together these used 62 vCPU-minutes."]}}